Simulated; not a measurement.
{"formula": "InAlN2", "space_group": "Pna2_1", "property": "barrier to an ion's migration", "of": {"ion": "Al", "charge": 3, "mechanism": "vacancy", "path": "the easiest"}, "method": {"name": "HSE06 in a supercell, on paths from nudged elastic bands in the learned potential PET-MAD", "program": "The DFT code, with UPET 0.3.1 and ASE 3.30 for the paths", "known_error": "In our tests on 21 barriers of charged defects in insulators, nearly all of them vacancies, HSE06 missed the measured one by 0.16 eV on average and was too low in 17, where r²SCAN missed by 0.13 eV; none of those had a charge of over 2, for which supercells err more; the highest of those barriers is about 2.7 eV."}, "notes": ["The barrier is the least energy, above the lowest form of one isolated vacancy, at which the hops that were found join into an endless path. The energy to make the vacancy, its binding to other defects, and zero-point motion are left out.", "The potential's own figures and the size corrections come from structures that the learned potential PET-MAD relaxed and DFT didn't. The potential was trained on r²SCAN, and has no notion of charge.", "Each energy has its own size correction, for the strain between the defect and its periodic copies, which the potential finds in a cell of 256 atoms. By a sum over point charges, the charge's interaction with its copies makes the barrier too high by about 1.6 eV divided by the static permittivity, which wasn't calculated.", "HSE06 samples the supercell's whole zone with one special k-point.", "Fixed settings of the search for hops, unless a run says otherwise: BFGS relaxes the defect's forms to 0.015 eV/Å or for 150 steps, whichever comes first. Each hop is first relaxed halfway along, in up to 5 of the roomiest ways past the atoms in between. Only hops that may bear on a barrier, and a few more, get a band, by one of those ways. Another way gets one only if its middle lies below that band's top, so a lower way can be missed. A band starts with 5 to 9 images between its ends, and has springs of 1 eV/Å² and the improved tangent. FIRE moves it to 0.3 eV/Å or for 25 steps, and then, with its top image climbing and looser limits for the others, to 0.04 eV/Å or for 80 steps. A band that passes a resting place is split there. A top image that hasn't settled is then moved on its own, by BFGS. A hop is given up if its ends relax to other places, if over 0.12 eV/Å is left on its top image, or if an atom jumps over 2.2 Å between images. In a larger cell BFGS relaxes each form and saddle to 0.01 eV/Å or for 110 steps, with a saddle kept from moving along its band. Any band still running 120 minutes into the search is stopped, and so is any relaxation at 180 minutes.", "Fixed settings of DFT's correction of a hop: it takes up to 10 quasi-Newton steps, which start from the potential's force constants and move no atom over 0.2 Å. They end once the next is predicted to change the energy by under 0.02 eV, or 0.06 after the last that is allowed, and that change is added. A saddle whose first forces reach 0.15 eV/Å (rms) is also tested by a step off it, if any step is left. HSE06 takes its own such steps after the semilocal functional's, from that one's geometry and force constants wherever it has settled the cell.", "The remaining notes are on the crystal's structure and ground state.", "The gap in r²SCAN is typically 20 to 30% too narrow, by our tests."], "caution": "Some of these results are doubtful; see the notes after them.", "values": {"barrier_eV": 3.24, "path_crosses_the_crystal": "along a", "hops_calculated_in_DFT": [{"between": "two Al sites", "length_Å": 3.3, "direction": "along ⟨210⟩", "saddle_above_the_lowest_form_eV": 3.24}, {"between": "two Al sites", "length_Å": 3.27, "saddle_above_the_lowest_form_eV": 3.29}], "neighbours_of_the_moving_ion": {"at_the_limiting_saddle": "1 N at 1.75 Å", "nearest_other_atom_there": "N at 2.09 Å", "nearest_N_there_had_they_not_moved": "1.47 Å", "nearest_N_when_it_is_on_its_lattice_site": "4 at 1.90 Å"}, "size_correction_in_the_barrier_eV": -0.08, "by_the_learned_potential_alone": {"barrier_eV": 3.1, "energies_along_the_limiting_hop_without_size_correction_eV": [0.0, 0.79, 2.23, 2.84, 3.18, 2.88, 2.06, 0.71, 0.0], "limiting_hop_bows_by_Å": 0.6}}, "structure": {"cell": {"a": 5.714, "b": 6.646, "c": 5.359}, "sites": [["In", "4a", 0.0908, 0.1235, 0], ["Al", "4a", 0.0761, 0.6256, 0.0028], ["N", "4a", 0.0596, 0.6032, 0.3545], ["N", "4a", 0.1042, 0.147, 0.4061]], "relaxed_in": "r²SCAN", "starting_structure": "a calculated one from the Materials Project"}, "ground_state": {"method": "r²SCAN", "program": "dft", "energy_above_hull_meV_per_atom": 14, "magnetic_order": "none"}, "notes_on_the_results": {"notes": ["The supercell has 64 atoms and repeats every 10.3 Å, with the crystal's lattice held. The vacancy is made by removing Al³⁺, against a uniform background charge, so no polaron goes with it. A real vacancy may take a lower charge than that. The lattice is r²SCAN's, and HSE06's own could give another barrier. The potential has no notion of charge, so its own energies may be those of another charge.", "For comparison, r²SCAN by the DFT code puts the limiting saddle 3.18 eV above the same form of the vacancy, with the same correction for the cell's size, where HSE06 has 3.24.", "On the vacancy as r²SCAN had relaxed it, HSE06 found forces of 0.12 eV/Å (rms), and took 1 step, which moved atoms by up to 0.05 Å. On the saddle as r²SCAN had relaxed it, HSE06 found forces of 0.13 eV/Å (rms), and took 1 step, which moved atoms by up to 0.05 Å.", "HSE06's barrier was sought only for the easiest path. In the semilocal functional, the easiest path takes 3.18 eV, and joining hops into one network in all three directions takes 3.26 eV, by a calculation that rests partly on structures which only the potential relaxed.", "The potential's own barrier is rough, as any over 3 eV is, since a potential learns few cells that are so squeezed.", "In the supercell the potential has 3.18 eV for the saddle that limits its own easiest path, and on the same structures, with no atom moved, a second potential, PET-OMat, has 2.95 eV.", "The search follows a limited number of forms and hops, and can miss a lower path. Of 4 candidate hops, 2 were followed to a saddle."]}, "run_times": {"this_property": ["HSE06 single point, 7 runs: from 18 s (16 atoms, 36 k-points) to 41 s (63 atoms, 1 k-point, charged cell) on 16 vCPUs (AMD EPYC), summing to 3.2 min.", "r²SCAN single point, 14 runs: from 8 s (16 atoms, 36 k-points) to 21 s (63 atoms, 1 k-point, charged cell) on 4 vCPUs (AMD EPYC), summing to 3.4 min.", "The learned potential PET-MAD, relaxations and nudged elastic bands for a vacancy's hops, then single points of the smaller cell in PET-OMat (63 atoms, at least 2 paths, minima and saddles relaxed again with 255 atoms): 3.4 min on 16 vCPUs (AMD EPYC).", "The learned potential PET-MAD, finite-difference Hessian to precondition DFT's steps, 3 runs (63 atoms): 36 to 38 s each on 4 vCPUs (Intel Xeon), summing to 1.9 min.", "Together these used 2.1 vCPU-hours."]}}